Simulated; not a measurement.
{"formula": "BaYCuTe3", "space_group": "P2_1/m", "property": "spin–orbit splittings at the band edges", "method": {"name": "r²SCAN with spin–orbit coupling", "program": "dft", "known_error": "In our tests on 11 semiconductors with no atom heavier than tellurium, r²SCAN's split-off energies were typically 5% under the measured ones (in Carrier and Wei, arXiv:cond-mat/0403409), while its gaps are usually too narrow, and its spin splittings have had only one test against measurement (Sakano et al., arXiv:1205.3005)."}, "notes": ["The bands, and so the gap, were made self-consistent with spin–orbit coupling, with no atom moved.", "The crystal has an inversion, which with time reversal keeps every level twofold, so no band's spins are split.", "The remaining notes are on the crystal's structure and ground state.", "r²SCAN+rVV10 puts Cu's and Ag's filled d levels too high, so such a compound's gap is typically 0.6 to 1.1 eV too narrow, and can close."], "caution": "Some of these results are doubtful; see the notes after them.", "values": {"r²SCAN_gap_without_the_coupling_eV": 0.58, "r²SCAN_gap_with_the_coupling_eV": 0.49, "valence_top_at": "Γ", "conduction_bottom_at": "Γ", "valence_spin_splitting_meV": 0, "valence_spin_splitting_coefficient_α_eV_Å": 0, "conduction_spin_splitting_meV": 0, "conduction_spin_splitting_coefficient_α_eV_Å": 0}, "structure": {"cell": {"a": 9.343, "b": 4.397, "c": 9.773, "beta": 105.12}, "sites": [["Ba", "2e", 0.1904, 0.25, 0.2472], ["Y", "2e", 0.6745, 0.25, 0.1575], ["Cu", "2e", 0.0754, 0.25, 0.5822], ["Te", "2e", 0.1053, 0.25, 0.864], ["Te", "2e", 0.552, 0.25, 0.8296], ["Te", "2e", 0.7845, 0.25, 0.4757]], "relaxed_in": "r²SCAN+rVV10", "starting_structure": "a calculated one from the Open Quantum Materials Database"}, "ground_state": {"method": "r²SCAN+rVV10", "program": "dft", "energy_above_hull_meV_per_atom": 27, "magnetic_order": "none"}, "notes_on_the_results": {"notes": ["Without the coupling, the valence edge at Γ has three levels within 560 meV. With it, the second pair of levels there lies 280 meV lower than the first, and the third 720 meV lower. The closest fit to one threefold level has a split-off energy of 403 meV. That doesn't count as a value, since levels so far apart may be unrelated, and fit by chance.", "Without the coupling, the conduction edge isn't a threefold level that lies clear of the other bands, so it gets no split-off energy.", "The remaining notes are on the crystal's structure and ground state.", "The crystal lies 27 meV per atom above another structure of this formula, a measured one (COD 1522271) in space group Cmcm."]}, "run_times": {"this_property": ["r²SCAN single point, 2 runs (12 atoms): 12 s (24 k-points) and 23 s (100 k-points) on 4 vCPUs (AMD EPYC).", "r²SCAN single point with band energies (12 atoms, 60 k-points, bands at 124 k-points): 14 s on 16 vCPUs (AMD EPYC).", "r²SCAN single point with band energies (12 atoms, 60 k-points, bands at 15 k-points): 24 s on 4 vCPUs (AMD EPYC).", "r²SCAN+SOC single point with band energies (12 atoms, 36 k-points, with a search for the band edges over many further k-points): 19 s on 16 vCPUs (AMD EPYC).", "Together these used 13 vCPU-minutes."]}}